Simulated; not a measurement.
{"film": "hydrogenated amorphous silicon carbide (SiC:H) with 42% H", "gas": "CH₃OH", "bond": "Si–C", "reaction": "Si–C + CH₃OH → Si–OCH₃ + H–C", "method": "Plane-wave PAW DFT in VASP 6.6.1, at Γ, in fixed periodic cells with one molecule and no spin. The learned potential PET-MAD, with D3(BJ), proposed paths from each bond's roomiest sides, chose the bonds that DFT repeats, and chose the optimiser's steps. r²SCAN+rVV10 converged every minimum and saddle on its own forces at 400 eV, and relaxed down both sides of each saddle. Vibrations, and the energies that an outcome or a doubt quotes, are also at those settings. The other energies are single points at those structures, at 600 eV and with harder PAW datasets for most non-metals, in r²SCAN+rVV10, r²SCAN, rev-vdW-DF2 and PBE0-D3(BJ), of which the last three may prefer other structures. The top and the products were also tried as a triplet and with opposed spins, in r²SCAN+rVV10.", "cells": "The film is modelled by 5 periodic cells, with no surface, which were chosen from 12 for a low energy and a wide gap. Each was built from chosen groups, with no dangling bond, by Wooten, Winer and Weaire's bond switching on our own rough springs, at a chosen 1.95 g/cm³, so its chemistry is assumed, and a deposited film has more defects. The learned potential PET-MAD-S 1.6 then relaxed each, with or without a brief anneal, and kept whichever of 70 or more local disturbances lowered it, and r²SCAN+rVV10 relaxed it to zero stress. This record uses 3 of them, with their atoms relaxed again in VASP.", "atoms_in_a_cell": {"Si": 40, "C": 44, "H": 60}, "check_against_measurements": "These reactions missed our check against the literature, which is thin, and covers only H₂O and H₂ at Si–O, Ge–O, Si–Si and Si–N. With zero-point energies, r²SCAN+rVV10's lowest energies of reaction were 0.5 to 1.6 eV under four measured enthalpies, in silica, a sodium silicate and amorphous silicon, with one sign right. That mean error of 1.1 eV, or 530% of their size, misses both our first mark of 35% and the looser 0.3 eV that replaced it. Looking afterwards, we found each measured value between our lowest and typical ones, so these quickly made cells' most strained bonds are probably weaker than those that such measurements see. Only two of three measured orders were right, as H₂ came out harder to free from silicon than from its nitride. Two barriers met their mark of 25% on average, which says little: H₂'s release from silicon was 36% too high, and SiO₂'s typical barrier for H₂O matched a value that a model only extrapolates from the growth of cracks.", "known_errors": "In 14 such reactions of small molecules, all four functionals put the top too low against CCSD(T), by 0.16 to 0.23 eV on average (12 to 18%). So their agreement doesn't bound the error, and a rate may be 10³ to 10⁴ times too high at 25 °C, though tunnelling would raise the true one. Their energies of reaction were 0.03 to 0.05 eV off (4 to 8%). At 26 bonds in films, none of them a sulphide or selenide, our second DFT code agreed in r²SCAN+rVV10 to about 0.01 eV (1 to 2%). So did a 2×2×2 mesh, but for In₂O₃ and silicon's Si–Si, where it was 0.05 to 0.08 eV higher (3 to 13%). The search can miss the molecule's lowest pose near a bond, which leaves a barrier too low. The rest is by the learned potential. In a cell twice as wide, tops moved by 0.05 eV on average (3%) and products by 0.08 eV (13%), mostly down. The choice of random bonds leaves a typical value unsure by about 0.2 eV (11% of a top, and 27% of an energy of reaction), and a lowest value depends on these cells' few most strained bonds. In eight cases of silicon's compounds with no metal, a search with twice the effort moved no lowest or median top or energy of reaction by over 0.07 eV (7% of their mean size).", "definitions": "The molecule H–Y splits across one of the film's bonds M–X, to give M–Y and X–H. Here M is Si, X is C, and Y is the molecule's O. Energies over the free gas include the strain of making room in a cell of fixed volume, which a surface would spare, and which can outweigh the bonds' own energies in a dense film or for a large molecule. The molecule reacts alone, inside the film. A second molecule, a surface, a charge or a radical can lower the barrier greatly. Other reactions, as where H goes to an atom that isn't bonded to M, weren't searched, and may be easier or end lower. These products too may lie lower once they have moved further apart. The top is the path's highest saddle, and the barrier counts from the lowest minimum found before it, which is usually the intact molecule near the bond or bound to M. Its way through the film to that minimum isn't included, and may be the slower step. The potential also proposed other forms of the molecule and of the products near the path's two ends, and the ways between those and the path weren't followed. The energy of reaction is that of the products' lowest form found. Where the film relaxed lower once the gas was taken away, energies count from that. Rates are for one bond, by harmonic transition-state theory, with no tunnelling or back reaction. Only the molecule, M, X and X's own H vibrate, none more softly than 60 cm⁻¹. A prefactor goes with the barrier as given, and so holds the zero-point term. The rate at 1 bar is the rate once there times the chance that a molecule is there, in equilibrium with an ideal gas, and free energies have each gas at 1 bar. The film needn't last at these temperatures.", "search": "The cells have 396 such bonds. The potential searched 24 at random, and 24 more whose tops or products were their cell's lowest in a quicker look at the rest. At the random ones it found a saddle at 16, other bonds reacting too or instead at 5, products that didn't last at 2 and no path at 1. Those counts aren't DFT's.", "summary_eV": {"the lowest top over the free gas": {"r²SCAN+rVV10": 1.1, "r²SCAN": 1.52, "rev-vdW-DF2": 1.07, "PBE0-D3(BJ)": 1.18, "note": "M and X stay bonded."}, "the barrier at the bond with the lowest top": {"r²SCAN+rVV10": 1.38, "r²SCAN": 1.41, "rev-vdW-DF2": 1.22, "PBE0-D3(BJ)": 1.46, "note": "M and X stay bonded."}, "the lowest energy of reaction": {"r²SCAN+rVV10": -1.73, "r²SCAN": -1.29, "rev-vdW-DF2": -1.51, "PBE0-D3(BJ)": -1.65}, "a typical top over the free gas": {"r²SCAN+rVV10": 2.97, "r²SCAN": 3.4, "rev-vdW-DF2": 2.97, "PBE0-D3(BJ)": 3.01, "note": "It's over 3 bonds. A doubt at one of them: The path's stretches weren't all joined by saddles' own descents, so it may have a further hump."}, "a typical barrier": {"r²SCAN+rVV10": 2.89, "r²SCAN": 2.91, "rev-vdW-DF2": 2.74, "PBE0-D3(BJ)": 2.94, "note": "It's over 3 bonds. A doubt at one of them: The path's stretches weren't all joined by saddles' own descents, so it may have a further hump."}, "a typical energy of reaction": {"r²SCAN+rVV10": 0.94, "r²SCAN": 1.37, "rev-vdW-DF2": 1.06, "PBE0-D3(BJ)": 1.03, "note": "It's over 3 bonds."}}, "methods_agree_on": {"the sign of the lowest energy of reaction": true, "the sign of a typical energy of reaction": true, "the order of the bonds' tops": true, "the order of their energies of reaction": true}, "bonds": [{"cell": 1, "atoms_M_and_X": [11, 68], "chosen_for": "low products", "outcome": "The path has one saddle. The barrier counts from another minimum of the molecule's, which lies 0.69 eV under the path's start.", "over_the_free_gas_and_the_bare_film_eV": {"before the top": {"r²SCAN+rVV10": -0.02, "r²SCAN": 0.39, "rev-vdW-DF2": 0.11, "PBE0-D3(BJ)": -0.03}, "top": {"r²SCAN+rVV10": 1.69, "r²SCAN": 2.13, "rev-vdW-DF2": 1.72, "PBE0-D3(BJ)": 1.7}, "products": {"r²SCAN+rVV10": -1.73, "r²SCAN": -1.29, "rev-vdW-DF2": -1.51, "PBE0-D3(BJ)": -1.65}}, "barrier_eV": {"r²SCAN+rVV10": 1.71, "r²SCAN": 1.74, "rev-vdW-DF2": 1.61, "PBE0-D3(BJ)": 1.73}, "r²SCAN+rVV10": {"zero-point_energies_to_add_eV": {"before the top": 0.08, "top": 0.04, "products": 0.09}, "top's_imaginary_wavenumber_with_the_rest_of_the_film_held_per_cm": 316, "bare_film": {"M's_neighbours_Å": "C 1.85, C 1.86, C 1.89, C 1.90", "X's_neighbours_Å": "H 1.09, Si 1.89, Si 1.92, Si 1.94", "angles_at_X_from_M_degrees": [84, 113, 116], "distances_Å": {"M–X": 1.89}, "Bader_charges": {"M": 2.78, "X": -2.03}, "gap_at_Γ_eV": {"r²SCAN+rVV10": 3.16, "PBE0-D3(BJ)": 4.57}}, "before the top": {"distances_Å": {"M–X": 1.89, "M–Y": 4.96, "Y–H": 0.97, "X–H": 5.04}, "Bader_charges": {"M": 2.78, "X": -2.03, "Y": -1.18, "H": 0.6}, "Y's_neighbours_Å": "H 0.97, C 1.41", "gap_at_Γ_eV": {"r²SCAN+rVV10": 3.12, "PBE0-D3(BJ)": 4.54}}, "top": {"distances_Å": {"M–X": 2.46, "M–Y": 1.94, "Y–H": 1.01, "X–H": 1.92}, "Bader_charges": {"M": 2.71, "X": -1.83, "Y": -1.3, "H": 0.63}, "gap_at_Γ_eV": {"r²SCAN+rVV10": 3.0, "PBE0-D3(BJ)": 4.39}}, "products": {"distances_Å": {"M–X": 3.32, "M–Y": 1.67, "Y–H": 2.61, "X–H": 1.09}, "Bader_charges": {"M": 2.9, "X": -1.36, "Y": -1.41, "H": 0.0}, "Y's_neighbours_Å": "C 1.42, Si 1.67", "gap_at_Γ_eV": {"r²SCAN+rVV10": 3.2, "PBE0-D3(BJ)": 4.62}}, "atoms_about_M_at_the_top_Å": "Si(M) 0.00 0.00 0.00; C 0.71 1.73 -0.05; C -1.58 -0.36 0.99; C -0.53 -0.11 -1.82; O(Y) 1.75 -0.78 -0.32; H(H) 1.96 -0.59 0.65; H 1.68 1.64 -0.56; H -0.05 0.73 -2.31; H 0.09 2.31 -0.74; C(X) 0.81 -0.82 2.17; H -1.61 0.07 -1.90; H -0.30 -0.98 -2.44; H -1.72 2.18 -0.22; Si -0.84 -1.73 2.07; H -1.71 -1.94 -1.45; C 1.93 -2.21 -0.45; H 1.52 -2.69 0.43; H 1.39 -2.53 -1.33; H 1.70 -1.45 2.36; Si 0.64 0.48 3.54; H 2.94 1.41 1.62; H 3.47 0.89 -1.46; H 3.00 -2.42 -0.55; H 2.49 -1.95 -2.76; H 4.10 -0.40 0.85", "rates": {"25 °C": {"log10_prefactor_per_s": 12.8, "log10_rate_once_there_per_s": -16.1, "log10_rate_at_1_bar_per_s": -25.9, "its_range_over_the_methods": [-33.4, -25.9], "free_energy_of_reaction_eV": -1.09}, "400 °C": {"log10_prefactor_per_s": 12.5, "log10_rate_once_there_per_s": -0.3, "log10_rate_at_1_bar_per_s": -9.6, "its_range_over_the_methods": [-12.9, -9.6], "free_energy_of_reaction_eV": -0.37}, "900 °C": {"log10_prefactor_per_s": 12.4, "log10_rate_once_there_per_s": 5.1, "log10_rate_at_1_bar_per_s": -3.8, "its_range_over_the_methods": [-5.7, -3.8], "free_energy_of_reaction_eV": 0.54}}}}, {"cell": 1, "atoms_M_and_X": [31, 74], "chosen_for": "being typical", "outcome": "The path has one saddle. The barrier counts from another minimum of the molecule's, which lies 0.76 eV under the path's start.", "over_the_free_gas_and_the_bare_film_eV": {"before the top": {"r²SCAN+rVV10": -0.05, "r²SCAN": 0.36, "rev-vdW-DF2": 0.08, "PBE0-D3(BJ)": -0.06}, "top": {"r²SCAN+rVV10": 2.89, "r²SCAN": 3.31, "rev-vdW-DF2": 2.91, "PBE0-D3(BJ)": 2.9}, "products": {"r²SCAN+rVV10": 0.32, "r²SCAN": 0.73, "rev-vdW-DF2": 0.51, "PBE0-D3(BJ)": 0.36}}, "barrier_eV": {"r²SCAN+rVV10": 2.94, "r²SCAN": 2.95, "rev-vdW-DF2": 2.83, "PBE0-D3(BJ)": 2.96}, "r²SCAN+rVV10": {"zero-point_energies_to_add_eV": {"before the top": 0.07, "top": -0.04, "products": 0.11}, "top's_imaginary_wavenumber_with_the_rest_of_the_film_held_per_cm": 980, "bare_film": {"M's_neighbours_Å": "C 1.88, C 1.91, C 1.96, Si 2.41", "X's_neighbours_Å": "H 1.08, H 1.10, Si 1.88, Si 1.89", "angles_at_X_from_M_degrees": [101, 113, 116], "distances_Å": {"M–X": 1.88}, "Bader_charges": {"M": 2.09, "X": -1.44}, "gap_at_Γ_eV": {"r²SCAN+rVV10": 3.16, "PBE0-D3(BJ)": 4.57}}, "before the top": {"distances_Å": {"M–X": 1.88, "M–Y": 5.4, "Y–H": 0.97, "X–H": 5.65}, "Bader_charges": {"M": 2.09, "X": -1.46, "Y": -1.19, "H": 0.61}, "Y's_neighbours_Å": "H 0.97, C 1.42", "gap_at_Γ_eV": {"r²SCAN+rVV10": 3.12, "PBE0-D3(BJ)": 4.54}}, "top": {"distances_Å": {"M–X": 2.33, "M–Y": 1.91, "Y–H": 1.16, "X–H": 1.37}, "Bader_charges": {"M": 2.06, "X": -1.24, "Y": -1.32, "H": 0.52}, "gap_at_Γ_eV": {"r²SCAN+rVV10": 3.17, "PBE0-D3(BJ)": 4.59}}, "products": {"distances_Å": {"M–X": 4.02, "M–Y": 1.65, "Y–H": 2.37, "X–H": 1.08}, "Bader_charges": {"M": 2.15, "X": -0.72, "Y": -1.43, "H": 0.05}, "Y's_neighbours_Å": "C 1.40, Si 1.65", "gap_at_Γ_eV": {"r²SCAN+rVV10": 3.15, "PBE0-D3(BJ)": 4.56}}, "atoms_about_M_at_the_top_Å": "Si(M) 0.00 0.00 0.00; O(Y) -1.38 0.18 1.31; C 1.26 0.13 1.45; C -0.39 -1.85 -0.56; H(H) -1.91 0.63 0.38; C(X) -1.85 1.10 -0.91; Si 1.46 1.56 -1.32; H 1.24 -0.75 2.10; H 1.68 -1.05 -1.94; Si -0.11 -2.75 1.08; Si 0.65 1.55 2.44; H -0.38 -1.91 2.25; H -2.12 2.09 -0.49; H -2.80 0.62 -1.15; C -1.90 -0.11 2.60; Si -1.16 1.70 -2.51; H -3.05 -1.01 -0.54; H -2.32 -2.09 1.37; C 0.23 2.85 -1.92; H -1.14 -0.55 3.25; H -0.40 1.19 3.38; H -2.70 -0.83 2.49; H -2.26 0.81 3.05; H -3.89 1.07 1.49; C -2.67 2.40 -3.37; H -3.31 2.98 -2.70", "rates": {"25 °C": {"log10_prefactor_per_s": 13.9, "log10_rate_once_there_per_s": -35.8, "log10_rate_at_1_bar_per_s": -45.0, "its_range_over_the_methods": [-52.2, -45.0], "free_energy_of_reaction_eV": 0.98}, "400 °C": {"log10_prefactor_per_s": 12.8, "log10_rate_once_there_per_s": -9.2, "log10_rate_at_1_bar_per_s": -18.2, "its_range_over_the_methods": [-21.4, -18.2], "free_energy_of_reaction_eV": 1.68}, "900 °C": {"log10_prefactor_per_s": 12.5, "log10_rate_once_there_per_s": -0.2, "log10_rate_at_1_bar_per_s": -8.8, "its_range_over_the_methods": [-10.7, -8.8], "free_energy_of_reaction_eV": 2.58}}}}, {"cell": 2, "atoms_M_and_X": [2, 70], "chosen_for": "a low top", "outcome": "The path has one saddle.", "over_the_free_gas_and_the_bare_film_eV": {"before the top": {"r²SCAN+rVV10": 0.23, "r²SCAN": 0.66, "rev-vdW-DF2": 0.42, "PBE0-D3(BJ)": 0.2}, "top": {"r²SCAN+rVV10": 1.31, "r²SCAN": 1.75, "rev-vdW-DF2": 1.41, "PBE0-D3(BJ)": 1.36}, "products": {"r²SCAN+rVV10": -1.35, "r²SCAN": -0.95, "rev-vdW-DF2": -1.09, "PBE0-D3(BJ)": -1.29}}, "barrier_eV": {"r²SCAN+rVV10": 1.08, "r²SCAN": 1.09, "rev-vdW-DF2": 0.99, "PBE0-D3(BJ)": 1.16}, "r²SCAN+rVV10": {"zero-point_energies_to_add_eV": {"before the top": 0.09, "top": 0.04, "products": 0.11}, "top's_imaginary_wavenumber_with_the_rest_of_the_film_held_per_cm": 173, "bare_film": {"M's_neighbours_Å": "H 1.47, C 1.89, C 1.90, C 1.91", "X's_neighbours_Å": "H 1.10, Si 1.89, Si 1.91, Si 1.96", "angles_at_X_from_M_degrees": [101, 103, 131], "distances_Å": {"M–X": 1.91}, "Bader_charges": {"M": 2.72, "X": -2.05}, "gap_at_Γ_eV": {"r²SCAN+rVV10": 3.07, "PBE0-D3(BJ)": 4.47}}, "before the top": {"distances_Å": {"M–X": 1.94, "M–Y": 2.65, "Y–H": 0.97, "X–H": 3.35}, "Bader_charges": {"M": 2.72, "X": -2.04, "Y": -1.2, "H": 0.6}, "Y's_neighbours_Å": "H 0.97, C 1.42", "gap_at_Γ_eV": {"r²SCAN+rVV10": 3.06, "PBE0-D3(BJ)": 4.43}}, "top": {"distances_Å": {"M–X": 2.76, "M–Y": 1.87, "Y–H": 1.0, "X–H": 1.9}, "Bader_charges": {"M": 2.68, "X": -1.83, "Y": -1.34, "H": 0.66}, "gap_at_Γ_eV": {"r²SCAN+rVV10": 3.0, "PBE0-D3(BJ)": 4.38}}, "products": {"distances_Å": {"M–X": 3.51, "M–Y": 1.66, "Y–H": 2.47, "X–H": 1.09}, "Bader_charges": {"M": 2.87, "X": -1.42, "Y": -1.38, "H": 0.0}, "Y's_neighbours_Å": "C 1.43, Si 1.66", "gap_at_Γ_eV": {"r²SCAN+rVV10": 3.08, "PBE0-D3(BJ)": 4.46}}, "atoms_about_M_at_the_top_Å": "Si(M) 0.00 0.00 0.00; H -0.46 0.90 1.08; C -1.54 -0.87 -0.49; O(Y) -0.08 1.40 -1.25; C 0.97 -1.36 0.88; H(H) 0.77 1.23 -1.76; H -1.73 -1.49 0.40; H 1.95 0.85 1.15; H 0.86 -2.27 0.28; H -2.41 -0.21 -0.56; H 2.04 -1.17 0.96; H 0.97 2.29 1.03; C(X) 2.21 0.00 -1.65; H -1.22 -0.92 2.36; C -1.30 1.58 -2.02; Si 0.16 -1.46 2.56; H -2.09 1.78 -1.30; H -1.55 0.67 -2.57; H 2.00 0.58 -2.57; Si 1.99 -1.74 -2.27; H 0.16 0.17 -3.61; H -1.16 2.43 -2.68; H 1.76 3.49 -1.10; H -1.69 3.66 -0.99; Si 4.02 0.50 -1.40; C 0.15 0.63 -4.61; H 0.24 3.93 -2.60; C 2.47 2.82 -3.62", "rates": {"25 °C": {"log10_prefactor_per_s": 12.9, "log10_rate_once_there_per_s": -5.3, "log10_rate_at_1_bar_per_s": -19.9, "its_range_over_the_methods": [-27.3, -19.9], "free_energy_of_reaction_eV": -0.68}, "400 °C": {"log10_prefactor_per_s": 12.5, "log10_rate_once_there_per_s": 4.5, "log10_rate_at_1_bar_per_s": -7.1, "its_range_over_the_methods": [-10.4, -7.1], "free_energy_of_reaction_eV": 0.06}, "900 °C": {"log10_prefactor_per_s": 12.4, "log10_rate_once_there_per_s": 7.8, "log10_rate_at_1_bar_per_s": -2.6, "its_range_over_the_methods": [-4.5, -2.6], "free_energy_of_reaction_eV": 1.0}}}}, {"cell": 2, "atoms_M_and_X": [12, 54], "chosen_for": "being typical", "outcome": "The path has one saddle. The barrier counts from another minimum of the molecule's, which lies 1.04 eV under the path's start.", "over_the_free_gas_and_the_bare_film_eV": {"before the top": {"r²SCAN+rVV10": 0.42, "r²SCAN": 0.85, "rev-vdW-DF2": 0.61, "PBE0-D3(BJ)": 0.39}, "top": {"r²SCAN+rVV10": 2.75, "r²SCAN": 3.19, "rev-vdW-DF2": 2.83, "PBE0-D3(BJ)": 2.76}, "products": {"r²SCAN+rVV10": 1.16, "r²SCAN": 1.59, "rev-vdW-DF2": 1.31, "PBE0-D3(BJ)": 1.24}}, "barrier_eV": {"r²SCAN+rVV10": 2.33, "r²SCAN": 2.33, "rev-vdW-DF2": 2.22, "PBE0-D3(BJ)": 2.37}, "r²SCAN+rVV10": {"zero-point_energies_to_add_eV": {"before the top": 0.11, "top": -0.01, "products": 0.1}, "top's_imaginary_wavenumber_with_the_rest_of_the_film_held_per_cm": 986, "bare_film": {"M's_neighbours_Å": "H 1.49, C 1.84, C 1.86, C 1.88", "X's_neighbours_Å": "Si 1.86, Si 1.91, Si 1.96, Si 1.97", "angles_at_X_from_M_degrees": [95, 104, 109], "distances_Å": {"M–X": 1.86}, "Bader_charges": {"M": 2.76, "X": -2.66}, "gap_at_Γ_eV": {"r²SCAN+rVV10": 3.07, "PBE0-D3(BJ)": 4.47}}, "before the top": {"distances_Å": {"M–X": 1.86, "M–Y": 5.42, "Y–H": 0.97, "X–H": 6.28}, "Bader_charges": {"M": 2.76, "X": -2.68, "Y": -1.18, "H": 0.6}, "Y's_neighbours_Å": "H 0.97, C 1.42", "gap_at_Γ_eV": {"r²SCAN+rVV10": 3.07, "PBE0-D3(BJ)": 4.45}}, "top": {"distances_Å": {"M–X": 2.38, "M–Y": 1.78, "Y–H": 1.11, "X–H": 1.52}, "Bader_charges": {"M": 2.79, "X": -2.48, "Y": -1.35, "H": 0.54}, "gap_at_Γ_eV": {"r²SCAN+rVV10": 3.04, "PBE0-D3(BJ)": 4.43}}, "products": {"distances_Å": {"M–X": 2.99, "M–Y": 1.65, "Y–H": 2.15, "X–H": 1.08}, "Bader_charges": {"M": 2.85, "X": -1.93, "Y": -1.42, "H": -0.09}, "Y's_neighbours_Å": "C 1.40, Si 1.65", "gap_at_Γ_eV": {"r²SCAN+rVV10": 3.05, "PBE0-D3(BJ)": 4.46}}, "atoms_about_M_at_the_top_Å": "Si(M) 0.00 0.00 0.00; H -1.19 -0.20 -0.91; O(Y) -1.11 0.68 1.22; C 0.29 -1.67 0.70; C 1.11 0.58 -1.40; H(H) -0.16 0.95 1.72; H 1.34 -0.40 -1.83; H 0.38 1.01 -2.09; C(X) 1.36 1.06 1.65; H -0.12 2.79 0.14; Si -0.58 -2.78 -0.55; C -2.27 1.50 1.09; H -2.09 2.35 0.42; H -3.05 0.86 0.71; Si 0.68 2.87 1.41; Si 3.10 0.81 0.96; Si 1.33 0.11 3.35; H -0.92 1.89 3.07; C -0.32 -0.76 3.66; H -2.54 1.87 2.08; H -1.24 -0.16 3.63; C -0.34 2.81 2.98; H 2.97 2.82 1.79", "rates": {"25 °C": {"log10_prefactor_per_s": 14.5, "log10_rate_once_there_per_s": -24.9, "log10_rate_at_1_bar_per_s": -43.2, "its_range_over_the_methods": [-50.5, -43.2], "free_energy_of_reaction_eV": 1.83}, "400 °C": {"log10_prefactor_per_s": 13.5, "log10_rate_once_there_per_s": -4.0, "log10_rate_at_1_bar_per_s": -17.4, "its_range_over_the_methods": [-20.7, -17.4], "free_energy_of_reaction_eV": 2.59}, "900 °C": {"log10_prefactor_per_s": 13.2, "log10_rate_once_there_per_s": 3.2, "log10_rate_at_1_bar_per_s": -8.4, "its_range_over_the_methods": [-10.3, -8.4], "free_energy_of_reaction_eV": 3.54}}}}, {"cell": 3, "atoms_M_and_X": [22, 47], "chosen_for": "a low top", "outcome": "The path has one saddle. The barrier counts from another minimum of the molecule's, which lies 0.04 eV under the path's start. M and X stay bonded in the products.", "over_the_free_gas_and_the_bare_film_eV": {"before the top": {"r²SCAN+rVV10": -0.28, "r²SCAN": 0.11, "rev-vdW-DF2": -0.15, "PBE0-D3(BJ)": -0.28}, "top": {"r²SCAN+rVV10": 1.1, "r²SCAN": 1.52, "rev-vdW-DF2": 1.07, "PBE0-D3(BJ)": 1.18}, "products": {"r²SCAN+rVV10": 0.93, "r²SCAN": 1.34, "rev-vdW-DF2": 0.97, "PBE0-D3(BJ)": 1.0}}, "barrier_eV": {"r²SCAN+rVV10": 1.38, "r²SCAN": 1.41, "rev-vdW-DF2": 1.22, "PBE0-D3(BJ)": 1.46}, "r²SCAN+rVV10": {"zero-point_energies_to_add_eV": {"before the top": 0.07, "top": -0.1, "products": 0.0}, "top's_imaginary_wavenumber_with_the_rest_of_the_film_held_per_cm": 802, "bare_film": {"M's_neighbours_Å": "C 1.87, C 1.88, C 1.90, C 1.91", "X's_neighbours_Å": "Si 1.83, Si 1.87, Si 1.88, Si 1.90", "angles_at_X_from_M_degrees": [85, 119, 137], "distances_Å": {"M–X": 1.88}, "Bader_charges": {"M": 2.75, "X": -2.78}, "gap_at_Γ_eV": {"r²SCAN+rVV10": 2.92, "PBE0-D3(BJ)": 4.32}}, "before the top": {"distances_Å": {"M–X": 1.88, "M–Y": 5.11, "Y–H": 0.97, "X–H": 5.74}, "Bader_charges": {"M": 2.74, "X": -2.78, "Y": -1.19, "H": 0.61}, "Y's_neighbours_Å": "H 0.97, C 1.42", "gap_at_Γ_eV": {"r²SCAN+rVV10": 2.93, "PBE0-D3(BJ)": 4.33}}, "top": {"distances_Å": {"M–X": 2.0, "M–Y": 2.32, "Y–H": 1.39, "X–H": 1.3}, "Bader_charges": {"M": 2.74, "X": -2.57, "Y": -1.27, "H": 0.39}, "other_bonds_changed": {"made": {"Si–O(Y)": 1}}, "gap_at_Γ_eV": {"r²SCAN+rVV10": 3.08, "PBE0-D3(BJ)": 4.48}}, "products": {"distances_Å": {"M–X": 2.17, "M–Y": 1.93, "Y–H": 1.94, "X–H": 1.1}, "Bader_charges": {"M": 2.75, "X": -2.27, "Y": -1.38, "H": 0.11}, "Y's_neighbours_Å": "C 1.41, Si 1.93, Si 2.04", "other_bonds_changed": {"made": {"Si–O(Y)": 1}}, "gap_at_Γ_eV": {"r²SCAN+rVV10": 3.07, "PBE0-D3(BJ)": 4.47}}, "atoms_about_M_at_the_top_Å": "Si(M) 0.00 0.00 0.00; C -0.59 0.62 1.67; C 1.70 -0.69 0.46; C 0.09 0.56 -1.82; H(H) -1.73 -0.81 -0.35; C(X) -0.90 -1.78 -0.15; O(Y) -2.18 0.49 -0.63; H 0.18 1.25 2.13; H -1.52 1.20 1.67; Si 0.82 -2.37 0.63; Si -1.65 0.95 -2.60; Si -0.80 -2.72 -1.75; C -3.35 0.95 -0.01; H -1.35 3.24 0.16; Si -1.98 -2.93 0.94; H -3.55 0.41 0.92; H -2.99 -1.14 1.89; H -3.26 2.02 0.24; C -2.38 -1.89 2.44; H -2.75 -0.05 -2.79; C -2.32 2.77 -2.41; H -4.22 0.81 -0.67; H -3.34 2.54 -2.06", "rates": {"25 °C": {"log10_prefactor_per_s": 14.9, "log10_rate_once_there_per_s": -8.4, "log10_rate_at_1_bar_per_s": -13.4, "its_range_over_the_methods": [-20.5, -12.9], "free_energy_of_reaction_eV": 1.47}, "400 °C": {"log10_prefactor_per_s": 13.4, "log10_rate_once_there_per_s": 3.1, "log10_rate_at_1_bar_per_s": -3.9, "its_range_over_the_methods": [-7.0, -3.6], "free_energy_of_reaction_eV": 2.16}, "900 °C": {"log10_prefactor_per_s": 12.9, "log10_rate_once_there_per_s": 7.0, "log10_rate_at_1_bar_per_s": -0.3, "its_range_over_the_methods": [-2.1, -0.2], "free_energy_of_reaction_eV": 3.02}}}}, {"cell": 3, "atoms_M_and_X": [30, 75], "chosen_for": "being typical", "outcome": "The path has 2 saddles. The barrier counts from another minimum of the molecule's, which lies 1.98 eV under the path's start. That minimum was found close by in another search, which may not be among these runs. With the rest of the film held, the reacting atoms have no unstable vibration at the top, so their softest stands in for it, and any rate is rougher. The products' lowest form is 1.10 eV under the path's own end.", "over_the_free_gas_and_the_bare_film_eV": {"before the top": {"r²SCAN+rVV10": -0.13, "r²SCAN": 0.27, "rev-vdW-DF2": 0.0, "PBE0-D3(BJ)": -0.12}, "top": {"r²SCAN+rVV10": 3.28, "r²SCAN": 3.71, "rev-vdW-DF2": 3.19, "PBE0-D3(BJ)": 3.37}, "products": {"r²SCAN+rVV10": 1.35, "r²SCAN": 1.78, "rev-vdW-DF2": 1.35, "PBE0-D3(BJ)": 1.48}}, "barrier_eV": {"r²SCAN+rVV10": 3.4, "r²SCAN": 3.45, "rev-vdW-DF2": 3.18, "PBE0-D3(BJ)": 3.5}, "r²SCAN+rVV10": {"zero-point_energies_to_add_eV": {"before the top": 0.06, "top": 0.05, "products": 0.1}, "each_step's_start,_saddle_and_end_over_the_path's_start,_at_the_search's_settings,_eV": [[0.0, 1.13, 0.99], [1.11, 1.4, 0.54]], "bare_film": {"M's_neighbours_Å": "C 1.84, C 1.89, C 1.91, C 1.91", "X's_neighbours_Å": "H 1.10, H 1.10, Si 1.84, Si 1.89", "angles_at_X_from_M_degrees": [105, 107, 115], "distances_Å": {"M–X": 1.89}, "Bader_charges": {"M": 2.75, "X": -1.4}, "gap_at_Γ_eV": {"r²SCAN+rVV10": 2.92, "PBE0-D3(BJ)": 4.32}}, "before the top": {"distances_Å": {"M–X": 1.88, "M–Y": 4.94, "Y–H": 0.97, "X–H": 3.16}, "Bader_charges": {"M": 2.75, "X": -1.38, "Y": -1.18, "H": 0.6}, "Y's_neighbours_Å": "H 0.97, C 1.42", "gap_at_Γ_eV": {"r²SCAN+rVV10": 2.92, "PBE0-D3(BJ)": 4.32}}, "top": {"distances_Å": {"M–X": 2.95, "M–Y": 2.3, "Y–H": 2.51, "X–H": 1.09}, "Bader_charges": {"M": 2.61, "X": -0.69, "Y": -1.28, "H": 0.04}, "gap_at_Γ_eV": {"r²SCAN+rVV10": 2.38, "PBE0-D3(BJ)": 3.79}}, "products": {"distances_Å": {"M–X": 4.48, "M–Y": 1.86, "Y–H": 3.76, "X–H": 1.1}, "Bader_charges": {"M": 2.81, "X": -0.53, "Y": -1.44, "H": -0.04}, "Y's_neighbours_Å": "C 1.47, Si 1.85, Si 1.86", "other_bonds_changed": {"made": {"Si–O(Y)": 1}}, "gap_at_Γ_eV": {"r²SCAN+rVV10": 2.73, "PBE0-D3(BJ)": 4.11}}, "atoms_about_M_at_the_top_Å": "Si(M) 0.00 0.00 0.00; C -1.12 -1.44 0.12; C 1.15 0.82 1.22; C -0.88 0.95 -1.37; H 1.06 -1.31 -1.20; O(Y) 1.22 -1.57 1.15; H -1.99 -1.31 -0.52; H -0.66 -2.38 -0.19; H -1.75 0.70 1.72; C(X) 2.09 -1.33 -1.59; Si 0.89 -0.27 2.85; C 1.19 -2.92 0.81; H 1.17 -3.04 -0.28; H(H) 2.71 -1.85 -0.85; Si 2.95 0.21 -2.14; H 0.33 -3.47 1.21; C -0.69 -1.62 3.26; H 2.01 -1.97 -2.48; H 2.09 -3.41 1.16; C 2.74 -0.44 3.30; Si 3.81 -1.11 1.82; H 0.73 -2.81 -3.36; H 3.67 -2.50 1.34; H 1.38 -3.45 2.94; C 4.07 -0.56 -3.42; H 4.15 -1.62 -3.14; H 4.59 -3.85 -0.29", "rates": {"25 °C": {"log10_prefactor_per_s": 12.0, "log10_rate_once_there_per_s": -45.5, "log10_rate_at_1_bar_per_s": -53.1, "its_range_over_the_methods": [-60.4, -51.6], "free_energy_of_reaction_eV": 2.01}, "400 °C": {"log10_prefactor_per_s": 11.9, "log10_rate_once_there_per_s": -13.6, "log10_rate_at_1_bar_per_s": -21.7, "its_range_over_the_methods": [-24.9, -21.0], "free_energy_of_reaction_eV": 2.74}, "900 °C": {"log10_prefactor_per_s": 11.8, "log10_rate_once_there_per_s": -2.8, "log10_rate_at_1_bar_per_s": -10.8, "its_range_over_the_methods": [-12.7, -10.4], "free_energy_of_reaction_eV": 3.68}}}, "doubts": ["Some of these results are doubtful; see the notes after them."], "notes_on_the_results": {"doubts": ["The path's stretches weren't all joined by saddles' own descents, so it may have a further hump."]}}], "run_times": ["r²SCAN+rVV10 relaxation of the film alone, in VASP, 3 runs (144 atoms): 176 to 213 s each on 16 vCPUs (AMD EPYC, Intel Xeon).", "a search for the reaction's paths with the learned potential PET-MAD and D3(BJ), 3 runs (150 atoms): 4,245 to 7,773 s each on 8 vCPUs (Intel Xeon).", "r²SCAN+rVV10 search for the saddle and its two sides, in VASP, with the learned potential PET-MAD choosing the steps, 6 runs (150 atoms): 1,102 to 3,821 s each on 16 vCPUs (AMD EPYC, Intel Xeon).", "r²SCAN+rVV10 relaxation of the products, in VASP, with the learned potential PET-MAD choosing the steps, 6 runs (150 atoms): 194 to 354 s each on 16 vCPUs (AMD EPYC, Intel Xeon).", "single points in r²SCAN+rVV10, then rev-vdW-DF2, then r²SCAN, then PBE0-D3(BJ), in VASP, 22 runs (6 to 150 atoms): 226 to 1,561 s each on 16 vCPUs (AMD EPYC, Intel Xeon).", "r²SCAN+rVV10 vibrations of the reacting atoms, by finite differences, in VASP, 24 runs (144 to 150 atoms): 561 to 3,652 s each on 16 vCPUs (AMD EPYC, Intel Xeon).", "r²SCAN+rVV10 single points with no spin, opposed spins and as a triplet, in VASP, 12 runs (150 atoms): 368 to 777 s each on 16 vCPUs (AMD EPYC, Intel Xeon).", "r²SCAN+rVV10 relaxation of the film once the gas is taken out, in VASP, with the learned potential PET-MAD choosing the steps, 6 runs (144 atoms): 243 to 383 s each on 16 vCPUs (AMD EPYC, Intel Xeon).", "r²SCAN+rVV10 relaxation and vibrations of the free gas, in VASP (6 atoms): 964 s on 16 vCPUs (AMD EPYC)."]}